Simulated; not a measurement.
{"formula": "Ni5Cu2SiB2", "space_group": "P4/mbm", "property": "electric field gradients and quadrupole couplings", "method": {"name": "r²SCAN", "program": "our DFT code", "known_error": "In our tests on 74 crystals, 83 quadrupole couplings of various elements lay typically 10% from the measured ones, and within 25% four times in five, though small ones can be far off."}, "notes": ["The gradients are for atoms at rest. Vzz is the tensor's principal value of largest size. A coupling is the size of eQVzz/h, for the isotope's tabulated quadrupole moment Q (Stone, IAEA, INDC(NDS)-0833, 2021). A site's number counts its element's sites in the structure's order."], "caution": "Some of these results are doubtful; see the notes after them.", "structure": {"cell": {"a": 8.441, "c": 2.766}, "sites": [["Ni", "2c", 0, 0.5, 0.5], ["Ni", "8j", 0.0665, 0.2136, 0.5], ["Cu", "4g", 0.1782, 0.6782, 0], ["Si", "2a", 0, 0, 0], ["B", "4g", 0.3747, 0.8747, 0]], "relaxed_in": "r²SCAN", "starting_structure": "a calculated one from the Alexandria database"}, "values": {"sites": {"Ni1": {"Vzz_1e21_V_per_m2": 3.88, "asymmetry": 0.81, "isotope": "61Ni", "quadrupole_coupling_size_MHz": 15.2, "highest_NQR_line_MHz": 8.39}, "Ni2": {"Vzz_1e21_V_per_m2": -3.27, "asymmetry": 0.05, "isotope": "61Ni", "quadrupole_coupling_size_MHz": 12.8, "highest_NQR_line_MHz": 6.41}, "Cu": {"Vzz_1e21_V_per_m2": -1.18, "asymmetry": 0.17, "Vzz_axis": "along c", "isotope": "63Cu", "quadrupole_coupling_size_MHz": 6.25, "highest_NQR_line_MHz": 3.14}, "Si": {"Vzz_1e21_V_per_m2": 2.41, "asymmetry": 0.0}, "B": {"Vzz_1e21_V_per_m2": -0.48, "asymmetry": 0.38, "isotope": "11B", "quadrupole_coupling_size_MHz": 0.475, "highest_NQR_line_MHz": 0.243}}}, "ground_state": {"method": "r²SCAN", "program": "our DFT code", "energy_above_hull_meV_per_atom": 82, "magnetic_order": "none"}, "notes_on_the_results": {"notes": ["By Löwdin's projections, Cu's d orbitals hold 9.73 electrons, and dxy + dx²−y² − (dxz + dyz)/2 − dz² is −0.04, with z along the axis of Vzz. These counts move charge from anions to cations, so they compare only between sites with like neighbours, and to about 0.03 electron. A positive imbalance makes Vzz more positive, but uneven p orbitals, which aren't counted, often outweigh it.", "The gradient at Ni1 and Ni2 is less sure than the known error says. In our repeats of gradients over 0.3 × 10²¹ V/m² that passed our other checks, our DFT code's and VASP's sizes differed by over a quarter at 17 of 48 sites of Ni and 12 of 44 of Ir, against 4% of all others.", "At Ni1, Ni2, Si and B, a coarser mesh of k-points may change the gradient by up to a quarter, or by 0.04 × 10²¹ V/m² where it is small.", "Where the asymmetry is near 1, Vzz's sign and axis say little."]}, "run_times": {"this_property": ["Our DFT code, r²SCAN single point with electric field gradients, 2 runs (20 atoms): 25 s (450 k-points) and 45 s (936 k-points) on 16 vCPUs (Intel Xeon).", "Our DFT code, r²SCAN single point (20 atoms, 450 k-points): 38 s on 16 vCPUs (Intel Xeon).", "Together these used 29 vCPU-minutes."]}}